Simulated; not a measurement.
{"formula": "KTlAgBr6", "space_group": "C2", "property": "magnetic ordering temperature, exchange couplings and magnons", "method": {"name": "r²SCAN+rVV10 fit to collinear orders' energies, with a classical Monte Carlo", "program": "The DFT code and UppASD 6.0.2", "known_error": "Our tests had too few crystals with such spins to give its error."}, "notes": ["The couplings are from the energies of collinear orders, with the relaxed crystal held. 12 runs were made, in cells of up to 36 atoms. The k-meshes have 18 to 45 points.", "The Curie–Weiss temperature is much rougher than an ordering temperature, and can have the wrong sign where couplings compete.", "With the same couplings, quantum spins S would have mean-field and Curie–Weiss temperatures (S + 1)/S times as large as these classical ones.", "The values leave out spin–orbit coupling.", "The remaining notes are on the crystal's structure and ground state.", "Without a U, the gap in r²SCAN+rVV10 of a compound with moments on an open d shell can be several times too narrow.", "r²SCAN+rVV10 can choose the wrong magnetic order, or give one to a crystal that really has none."], "caution": "Some of these results are doubtful; see the notes after them.", "values": {"neel_temperature_K": null}, "structure": {"cell": {"a": 7.529, "b": 11.587, "c": 6.908, "beta": 96.37}, "sites": [["K", "2a", 0, 0, 0], ["Tl", "2b", 0, 0.6653, 0.5], ["Ag", "2b", 0, 0.3158, 0.5], ["Br", "4c", 0.12, 0.4788, 0.7394], ["Br", "4c", 0.1861, 0.8022, 0.7555], ["Br", "4c", 0.1914, 0.1621, 0.7053]], "relaxed_in": "r²SCAN+rVV10", "starting_structure": "a calculated one from the Alexandria database"}, "ground_state": {"method": "r²SCAN+rVV10", "program": "dft", "energy_above_hull_meV_per_atom": 45, "magnetic_order": "antiferromagnetic"}, "notes_on_the_results": {"notes": ["The fit is too poor for any of the figures below to be given as a value. Such a misfit comes from couplings of more than two spins, from orbitals that are filled differently in different orders, or from longer couplings than could be fitted.", "They are fitted to E = −Σ J e·e over pairs of unit vectors, so a positive J favours parallel spins. There are 3 couplings, out to 7.5 Å, which take in those of longer bonds. Of the couplings, 2 are too small to tell from none, and taken as none. The fit misses the energies by 1.1 meV per spin, where those energies span 4.4 meV per spin. The spins are Ag 1.0 μB, as their shares of the net moment when all are parallel. Divalent silver is like divalent copper, for which KCuF₃ came out over four times too warm, and it has hardly been tested here.", "The chief couplings in meV, each with the first atom's number of such neighbours and how their spins lie: Ag–Ag −0.83 (4 at 6.91 Å, opposed).", "All of one atom's couplings add up to: Ag +3.31 meV. In such a sum each counts as positive where it favours this order. In the model, parallel spins lie 3.3 meV per spin above this order, with the structure held.", "In the model this order is stable against every small turn, so no spiral, canting or other order lies lower.", "In a classical Monte Carlo (UppASD) it orders at 5.3 K, against 13 K in mean field. In one direction its order has next to no stiffness, since its layers or chains are hardly coupled or since couplings cancel, and a lone layer or chain of such spins never quite orders. So the Monte Carlo's figure is only an estimate: the temperature at which the order spreads across the finite sample that was simulated, or across one of its layers. Whether and where the real crystal orders would depend on its anisotropy and on quantum fluctuations, which are left out. The Curie–Weiss temperature is −13 K for these classical spins.", "Magnons, by UppASD's linear spin-wave theory without anisotropy: their band is 6.6 meV wide, and long waves travel at 5.8 km/s in the fastest direction. The long waves' speed in the slowest direction couldn't be settled."]}, "run_times": {"this_property": ["r²SCAN+rVV10 single point, 12 runs (spin-polarised): from 12 s (18 atoms, 32 k-points) to 40 s (36 atoms, 18 k-points) on 16 vCPUs (Intel Xeon), summing to 4.8 min.", "UppASD, classical Heisenberg Monte Carlo temperature scan with the model's ground state and spin waves (2 spins and 4 couplings per cell, supercells of some thousands of spins): 33 s on 16 vCPUs (AMD EPYC).", "Together these used 85 vCPU-minutes."]}}